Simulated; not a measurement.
{"fragment": "RhCl(PF3)", "formula": "RhPClF3", "covered_by": "CN*, 2 in the cell, or 2.0 a nm²", "face": "Rh(111)", "about": "Part of a network of reactions for the thermal atomic layer deposition of Rh on itself. The slab was cut from the crystal at rev-vdW-DF2's lattice (a = 3.811 Å), and is 6.6 Å thick, with its lowest 50% of atoms held. In rev-vdW-DF2's tests of this slab with Cl, CO and an adatom, a finer k-mesh than the energies' moved an energy of adsorption by up to 0.01 eV (0.6%), a wider cell (where the site was the same) by 0.04 eV (2.1%), and more held layers by 0.06 eV (3.0%), where the percentages are of those energies' mean size. The clean slab has no moment in rev-vdW-DF2, but r²SCAN+rVV10 has a magnetic state that is 3 meV an atom lower, which isn't used.", "method": "Plane-wave PAW DFT in our DFT code. rev-vdW-DF2 made the structures and vibrations, from starts that learned potentials proposed, and r²SCAN+rVV10, optB88-vdW and RPBE are single points on those structures. optB88-vdW is close kin to rev-vdW-DF2, so their agreement shows little. RPBE has no dispersion, so it binds large fragments too weakly, to the slab and to each other. A star marks what is adsorbed. Energies are electronic, with no zero-point energy unless they say so. PET-MAD ran with D3 dispersion. The slab is Rh64, with its lowest 32 atoms held, in a cell of 1.01 nm² by 25 Å, with a dipole correction. Its k-mesh is 2×2 shifted for structures and 3×3 shifted for energies, which are extrapolated from a Gaussian smearing of 0.2 eV. Each energy had a search for lower electronic states. rev-vdW-DF2's also tested for a magnet, and the other methods have spin only where it found one. In a bond or a structure the slab's atoms are marked (s) and the layer's (l), and z is from the slab's highest atom under the layer alone. Atoms count as bonded within 1.22 times the sum of their covalent radii plus 0.1 Å, and hollows of different stacking aren't told apart. Wavenumbers are with the slab held still, so by the reduced mass the stretch of a bond to one of its atoms is too low, by up to about half where that atom is much the lighter. The layer is held still too, so the stretch of a heavy atom's bond to one of its light atoms can be several times too low. The layer's copies are spectators, and whatever the equation names is added to them. Every structure has that same count, which stay whole on the slab but are arranged anew, and its energy is taken against the layer alone, as its own search arranged it, which needn't be the lowest way. What is added can squeeze the spectators into the rest of a small cell, which can cost more than on a wide face at this coverage. Only a metal atom that is added, bare or in a complex, may bond to spectators, and not if one of its ligands is their like. Any other bond to one counts as another species, and so as another step. Whether such a layer would form, or last at a process's temperature, isn't tested here.", "the_layer_alone_in_rev-vdW-DF2": {"copies_by_their_bonds": {"C to 3 Rh; N to 2 Rh": 2}}, "known_errors": ["Against 9 binding energies of H, O and small molecules on Ru, Rh and Ir, derived from measurements, the mean absolute error was 0.33 eV (29% of the mean size) in rev-vdW-DF2, 0.49 (43%) in r²SCAN+rVV10, 0.33 (29%) in optB88-vdW and 0.29 (25%) in RPBE. In rev-vdW-DF2, all of them were too strong. RPBE's error is mostly that of NH₃ and two alkanes, which it binds too weakly or not at all. In rev-vdW-DF2, 7 differences between them of over 0.2 eV (0.61 on average) were 25% off, and 100% had the right sign. So rev-vdW-DF2 missed our pass mark (0.2 eV and 25%, with differences under 50% off and 85% right in sign). Trends between faces are barely tested. No measured case had a halogen, a precursor or a large ligand, or was on Mo or a compound.", "In all 26 whole reactions that were checked against tabulated enthalpies (of metal halides, carbonyls and RuO₄), all four methods put the way from the gaseous precursor to the film too far uphill, by a mean 1.6 to 1.9 eV a molecule (47% to 57% of the mean size). Their spread doesn't show this error, and how it's shared among the steps is unknown.", "That check is of clean faces. Among spectators only two values were checked, water's binding among O on Ru and CO's barrier to burning among O on Rh (with 0.44 of a layer, against the measured 0.5), and the mean absolute error was 0.18 eV (20% of the mean size) in rev-vdW-DF2, 0.33 (37%) in r²SCAN+rVV10, 0.18 (21%) in optB88-vdW and 0.27 (30%) in RPBE. These are too few for a pass.", "A lower arrangement may exist. A fragment that is no step's reactant has seldom had such a start.", "Of 161 random states and tops on covered faces, a search twice as long from another seed found one lower by over 0.1 eV for 29 (18%), by 1.12 eV at most, and only a higher one for 25. It found one for 1 of the 2 that had none.", "In 14 random cases with no spin in the narrower cells, VASP's r²SCAN+rVV10 gave the saddles' heights over their two ends within 0.008 eV of this program's on average (1.0% of their mean size), and 0.04 eV at worst."], "search": "The learned potential PET-MAD relaxed 56 starts, and then 32 changes to the lowest. Some were set aside, as it broke up (4 starts). Another learned potential relaxed the lowest again. DFT relaxed 4 of the proposed structures.", "reaction": "Rh(solid) + HCl(g) + 3 HF(g) + PH3(g) → RhCl(PF3)* + 3.5 H2(g)", "its_energy_eV": {"covered": {"rev-vdW-DF2": -3.81, "r²SCAN+rVV10": -4.27, "optB88-vdW": -4.06, "RPBE": -2.33, "range": "1.94 eV, 54% of their mean size (0.46 eV without RPBE)", "signs": "agree"}, "clean": {"rev-vdW-DF2": -3.21, "r²SCAN+rVV10": -3.85, "optB88-vdW": -3.43, "RPBE": -1.84}}, "rise_from_the_clean_face_eV": {"rev-vdW-DF2": -0.61, "r²SCAN+rVV10": -0.41, "optB88-vdW": -0.63, "RPBE": -0.49, "range": "0.22 eV, 41% of their mean size (0.22 eV without RPBE)", "signs": "agree"}, "in_rev-vdW-DF2": {"bonded": "Rh to 3 Rh; Cl to 1 Rh; Rh to a spectator's N (×2)", "bonded_on_the_clean_face": "Rh to 3 Rh; Cl to 1 Rh; P to 1 Rh", "bonds_to_the_slab_Å": {"Rh1–Rh(s)": [2.69, 2.91, 3.11], "Cl2–Rh(s)": [2.38]}, "own_bonds_Å": {"Rh1–Cl2": 2.4, "Rh1–P4": 2.15, "F3–P4": 1.57, "P4–F5": 1.57, "P4–F6": 1.57}, "bader_charge_e": 0.24, "bader_charges_e": {"Rh1": 0.5, "Cl2": -0.38, "F3": -0.8, "P4": 2.51, "F5": -0.8, "F6": -0.78}, "work_function_eV": {"the_layer_alone": 5.87, "with_it": 5.6}, "wavenumbers_cm-1": "41 45 57 92 116 136 146 194 218 223 259 265 342 366 497 826 840 850", "to_the_nearest_spectators_Å": ["Rh1–N(l) 2.04", "Rh1–N(l) 2.14"], "structure_Å": "Rh1 0.00 0.00 2.36; Cl2 0.40 -2.36 2.36; F3 -2.74 -1.63 3.07; P4 -1.92 -0.31 3.28; F5 -3.08 0.74 3.14; F6 -1.85 -0.35 4.85; Rh(s) 1.53 -0.47 -0.08; Rh(s) 0.27 1.90 -0.09; Rh(s) -1.16 -0.45 -0.02; Rh(s) 0.21 -2.79 0.03; N(l) -0.33 1.99 2.05; N(l) 2.12 0.28 2.28"}, "run_times": ["a search for a fragment's layers with the learned potential PET-MAD (96 atoms): 2,444 s on 16 vCPUs (AMD EPYC).", "anneals by molecular dynamics, and relaxations with a learned potential, and not DFT (68 atoms): 172 s on one shared H100.", "relaxations with a learned potential, and not DFT, 2 runs (68 to 74 atoms): 2 to 3 s each on one shared H100.", "rev-vdW-DF2 relaxation of a slab in our DFT code, 8 runs (68 to 74 atoms): 48 to 453 s each on 16 vCPUs (AMD EPYC, Intel Xeon).", "rev-vdW-DF2 single point on a slab in our DFT code, with a search for lower electronic states, 4 runs (68 to 74 atoms): 39 to 303 s each on 16 vCPUs (AMD EPYC, Intel Xeon).", "a search for a fragment's poses with the learned potential PET-MAD (70 atoms): 612 s on 16 vCPUs (AMD EPYC).", "a search for a fragment's poses among spectators with the learned potential PET-MAD (74 atoms): 287 s on 16 vCPUs (AMD EPYC).", "r²SCAN+rVV10 single point on a slab in our DFT code, with a search for lower electronic states, 2 runs (68 to 74 atoms): 183 to 189 s each on 16 vCPUs (AMD EPYC, Intel Xeon).", "optB88-vdW single point on a slab in our DFT code, with a search for lower electronic states, 2 runs (68 to 74 atoms): 45 to 59 s each on 16 vCPUs (AMD EPYC).", "RPBE single point on a slab in our DFT code, with a search for lower electronic states, 2 runs (68 to 74 atoms): 50 to 68 s each on 16 vCPUs (AMD EPYC, Intel Xeon).", "rev-vdW-DF2 force constants of an adsorbate by finite differences in our DFT code (74 atoms): 557 s on 16 vCPUs (Intel Xeon)."]}